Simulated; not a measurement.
{"formula": "ScRhZn", "space_group": "P-62m", "property": "Bader charges", "method": {"name": "r²SCAN, with Bader's analysis of the density", "program": "our DFT code", "known_error": "In our tests on over 100 crystals, our DFT code's and VASP's mean charges of an element differed by 0.01 e in the median, and by about 0.3 e at most, in perchlorates, where our DFT code's match a calculation with all the electrons."}, "notes": ["Sites are numbered by element in the order of the structure's list, and are given only where an element's atoms differ by 0.05 e or more.", "A Bader charge is not an oxidation state: in a salt it's usually smaller, and in an alloy it also counts how the atoms share the space.", "Our own script averages the atoms' charges, and gives any maximum of the density on a bond between two like atoms of a non-metal or metalloid to those atoms.", "Electrons between the atoms, as in an electride, count as an atom's unless the density has a maximum there."], "caution": "The crystal's structure or ground state is in some doubt; see the notes after the results.", "values": {"mean_charges_e": {"Sc": 1.56, "Rh": -1.41, "Zn": -0.14}, "charges_of_unlike_sites_e": {"Rh1": -1.06, "Rh2": -1.58}, "mean_basin_volumes_Å3": {"Sc": 10.8, "Rh": 22.4, "Zn": 15.6}}, "structure": {"cell": {"a": 7.29, "c": 3.18}, "sites": [["Sc", "3f", 0.3843, 0, 0], ["Rh", "1a", 0, 0, 0], ["Rh", "2d", "1/3", "2/3", 0.5], ["Zn", "3g", 0.7186, 0, 0.5]], "relaxed_in": "r²SCAN", "starting_structure": "a calculated one from the Alexandria database"}, "ground_state": {"method": "r²SCAN", "program": "our DFT code", "energy_above_hull_meV_per_atom": 87, "magnetic_order": "none"}, "notes_on_the_results": {"notes": ["The remaining notes are on the crystal's structure and ground state.", "Another structure of this formula, one built by analogy with a form of LuRhZn, in space group Pnma, lies 15 meV per atom below the crystal."]}, "run_times": {"this_property": ["Our DFT code, r²SCAN single point with Bader charges (9 atoms, 784 k-points): 52 s on 4 vCPUs (Intel Xeon)."]}}